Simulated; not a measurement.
{"formula": "KCuCl3", "space_group": "P2_1/c", "property": "band gap", "method": {"name": "HSE06, without phonons or spin–orbit coupling", "program": "dft", "known_error": "In our tests on 44 magnetic insulators of 3d metals, HSE06 missed the measured gap, mostly an edge of absorption, by 0.7 eV on average, and was usually too wide."}, "notes": ["Excitations within a partly filled d shell can absorb light far below this gap.", "Coordinates of k are in the reciprocal axes of the conventional cell.", "The remaining notes are on the crystal's structure and ground state.", "r²SCAN can choose the wrong magnetic order, or give one to a crystal that really has none."], "values": {"band_gap_eV": 2.97, "gap_type": "indirect, but nearly direct", "valence_top_at": "zone-boundary point k = (0, 0, 0.5)", "conduction_bottom_at": "zone-boundary point k = (0.5, 0, 0)", "least_direct_gap_eV": 2.99, "least_direct_gap_at": "zone-boundary point k = (0, 0, 0.5)", "sizes_of_the_largest_moments_within_atomic_spheres_μB": {"Cu": 0.66}}, "structure": {"cell": {"a": 4.058, "b": 13.79, "c": 8.744, "beta": 97.35}, "sites": [["K", "4e", 0.2186, 0.1698, 0.4426], ["Cu", "4e", 0.2421, 0.5496, 0.6575], ["Cl", "4e", 0.1776, 0.0983, 0.0336], ["Cl", "4e", 0.2739, 0.6989, 0.7629], ["Cl", "4e", 0.3227, 0.5085, 0.1784]], "relaxed_in": "r²SCAN", "starting_structure": "a measured one from the Crystallography Open Database"}, "ground_state": {"method": "r²SCAN", "program": "dft", "energy_above_hull_meV_per_atom": 0, "band_gap_eV": 1.3, "magnetic_order": "antiferromagnetic"}, "notes_on_the_results": {"notes": ["The remaining notes are on the crystal's structure and ground state.", "Only estimates put some other structures of this formula higher, so one may still be lower. They rest partly on stored DFT results in the DFT code's r²SCAN+rVV10, shifted by a fit to the scale of the DFT code's r²SCAN, and partly on structures that a learned potential relaxed, and DFT didn't."]}, "run_times": {"this_property": ["HSE06 single point with band energies (20 atoms, 20 k-points, bands at 7 k-points, spin-polarised): 91 s on 32 vCPUs (AMD EPYC)."]}}